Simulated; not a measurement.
{"formula": "Li5MnCl8", "space_group": "Cmmm", "property": "magnetic ordering temperature, exchange couplings and magnons", "method": {"name": "r²SCAN+U (U = 1.7 eV on Mn) fit to collinear orders' energies, with a classical Monte Carlo", "program": "The DFT code and UppASD 6.0.2", "known_error": "On oxides and fluorides with a U it was mostly too low, and came within a quarter of the measured ordering temperature for 7 of 9 in our first test but only 1 of 11 in a second, where it gave 0.1 to 2 times the measured one, and it was far too high for a ferromagnetic iodide."}, "notes": ["These values belong to the calculated collinear order, which may well not be the real one, and another order would have others.", "The couplings are from the energies of collinear orders, with the relaxed crystal held. 10 runs were made, in cells of up to 28 atoms. The k-meshes have 32 to 36 points.", "The Curie–Weiss temperature is much rougher than an ordering temperature, and can have the wrong sign where couplings compete.", "With the same couplings, quantum spins S would have mean-field and Curie–Weiss temperatures (S + 1)/S times as large as these classical ones.", "With a U the couplings and magnons may still be too strong. Classical spins order too low, which can hide that in the temperature.", "The remaining notes are on the crystal's structure and ground state.", "In our tests on five chlorides and bromides, the gap in r²SCAN with a U was up to 1.5 eV too narrow.", "r²SCAN+U can choose the wrong magnetic order, or give one to a crystal that really has none."], "caution": "Some of these results are doubtful; see the notes after them.", "structure": {"cell": {"a": 7.12, "b": 10.662, "c": 7.11}, "sites": [["Li", "2a", 0, 0, 0], ["Li", "8m", 0.25, 0.25, 0.2429], ["Mn", "2d", 0, 0, 0.5], ["Cl", "4i", 0, 0.243, 0], ["Cl", "4j", 0, 0.242, 0.5], ["Cl", "8o", 0.231, 0, 0.2685]], "relaxed_in": "r²SCAN+U (U = 1.7 eV on Mn)", "starting_structure": "a calculated one, made by putting other elements into a structure from the Materials Project or the Crystallography Open Database and relaxing it with the learned potential PET-OMat"}, "values": {"neel_temperature_K": null}, "ground_state": {"method": "r²SCAN+U", "program": "dft", "energy_above_hull_meV_per_atom": 4, "magnetic_order": "antiferromagnetic"}, "notes_on_the_results": {"notes": ["The fit is too poor for any of the figures below to be given as a value. Such a misfit comes from couplings of more than two spins, from orbitals that are filled differently in different orders, or from longer couplings than could be fitted.", "They are fitted to E = −Σ J e·e over pairs of unit vectors, so a positive J favours parallel spins. There are 3 couplings, out to 7.1 Å, which take in those of longer bonds. The fit misses the energies by 0.08 meV per spin, where those energies span 1.2 meV per spin. The spins are Mn 4.0 μB, by the orders' net moments.", "The chief couplings in meV, each with the first atom's number of such neighbours and how their spins lie: Mn–Mn −0.19 (4 at 6.41 Å, opposed), −0.23 (2 at 7.11 Å, parallel), −0.14 (2 at 7.11 Å, opposed).", "All of one atom's couplings add up to: Mn +0.59 meV. In such a sum each counts as positive where it favours this order. In the model, parallel spins lie 1.0 meV per spin above this order, with the structure held.", "Cooled in UppASD, the model ends in a spiral or canted state, 0.16 meV per spin below this order. That gain is 35.3% of the cooled state's energy. In that state the Mn–Mn pairs at 6.41 Å that are opposed in this order have a mean cosine of −0.42, and the Mn–Mn pairs at 7.11 Å that are parallel in this order have a mean cosine of −0.65.", "In a classical Monte Carlo (UppASD) the cooled state orders at 2.0 K, against 3.5 K in mean field. That state isn't the collinear order that was calculated. The Curie–Weiss temperature is −5.9 K for these classical spins."]}, "run_times": {"this_property": ["r²SCAN+U single point, 10 runs (28 atoms, spin-polarised): from 8 s to 23 s (both of those: 36 k-points) on 16 vCPUs, summing to 2.5 min.", "UppASD, classical Heisenberg Monte Carlo temperature scan with the model's ground state (2 spins and 8 couplings per cell, supercells of some thousands of spins): 28 s on 16 vCPUs (AMD EPYC).", "Together these used 47 vCPU-minutes."]}}